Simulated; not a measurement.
{"formula": "C4H8O2S2", "space_group": "P2_1/c", "property": "orbital make-up of the electronic states", "method": {"name": "r²SCAN+rVV10, with Löwdin's projections of the states", "program": "our DFT code", "known_error": "In our tests on 61 crystals, our DFT code and VASP agreed within 0.05 eV on a centre and 1 point on a share nine times in ten, but another choice of orbitals often changes a share by 10 to 60% of itself, and typically moves a centre by 0.1 eV, or by 0.3 for an early metal's d and 0.7 for a metal's p."}, "notes": ["Our DFT code projects the states on free atoms' orbitals, made orthogonal by Löwdin's method, and our own script averages over energy, so counts and shares are approximate.", "A shell's centre is the mean energy of the middle 80% of its filled states, over all its element's atoms, and its marks are the means around their 10% and 90% points. Its count includes its share of the bonds, so a formally empty shell has one too.", "Energies are from the valence-band top, and states are counted down to −12 eV. A shell may have gaps between its marks, so its centre is a mean and needn't be a level. Weight in a distant band can pull a mark far out, and the centre too.", "The shares of the highest filled and the lowest empty state are means over any states that are degenerate with them. Those within 0.3 eV can differ, since a flatter band nearby can outweigh that state.", "The rest of the states lies in shells that aren't named, such as most elements' outer s, or in no orbital, as between the atoms.", "The remaining notes are on the crystal's structure and ground state.", "In a crystal of molecules, the gap in r²SCAN+rVV10 was typically 35 to 45% narrower than by G₀W₀ in our tests."], "caution": "Some of these results are doubtful; see the notes after them.", "structure": {"cell": {"a": 6.244, "b": 6.312, "c": 8.949, "beta": 119.26}, "sites": [["C", "4e", 0.1211, 0.2221, 0.0605], ["C", "4e", 0.2752, 0.0258, 0.1379], ["H", "4e", 0.1115, 0.2309, 0.4398], ["H", "4e", 0.1903, 0.1461, 0.6509], ["H", "4e", 0.2591, 0.5368, 0.7459], ["H", "4e", 0.4677, 0.0596, 0.1788], ["O", "4e", 0.1791, 0.593, 0.326], ["S", "4e", 0.1938, 0.6893, 0.4852]], "relaxed_in": "r²SCAN+rVV10", "starting_structure": "a measured one from the Crystallography Open Database"}, "values": {"filled_shells": {"C 2p": {"electrons_per_atom": 3.2, "centre_eV": -5.22, "lower_mark_eV": -8.7, "upper_mark_eV": -1.9}, "H 1s": {"electrons_per_atom": 0.7, "centre_eV": -5.66, "lower_mark_eV": -10.1, "upper_mark_eV": -2.9}, "O 2p": {"electrons_per_atom": 4.9, "centre_eV": -2.66, "lower_mark_eV": -6.3, "upper_mark_eV": -0.3}, "S 3p": {"electrons_per_atom": 2.8, "centre_eV": -4.5, "lower_mark_eV": -8.3, "upper_mark_eV": -0.4}}, "shares_within_0.3_eV_of_the_valence_band_top_percent": {"O 2p": 49, "S 3p": 23, "C 2p": 15, "H 1s": 3, "the rest": 10}, "shares_within_0.3_eV_of_the_conduction_band_bottom_percent": {"S 3p": 37, "H 1s": 16, "C 2p": 13, "O 2p": 6, "the rest": 28}, "shares_of_the_highest_filled_state_percent": {"O 2p": 46, "S 3p": 24, "C 2p": 15, "H 1s": 4, "the rest": 11}, "shares_of_the_lowest_empty_state_percent": {"S 3p": 36, "H 1s": 19, "C 2p": 14, "O 2p": 5, "the rest": 26}}, "ground_state": {"method": "r²SCAN+rVV10", "program": "our DFT code", "energy_above_hull_meV_per_atom": 204, "magnetic_order": "none"}, "notes_on_the_results": {"notes": ["What a shell has below the lowest energy that is counted, as in the 2s bands of N, O and F, is left out, so its count can be short. That limit may run through a band here, so the marks and centres of H 1s may depend on it."]}, "run_times": {"this_property": ["Our DFT code, r²SCAN+rVV10 single point with density of states (32 atoms, 4×4×4 k-mesh, 567-point k-mesh for the density of states): 24 s on 16 vCPUs (AMD EPYC)."]}}